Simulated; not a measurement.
{"formula": "LiBaGe2", "space_group": "Pnma", "property": "Seebeck coefficient against doping and temperature", "of": {"carriers": "electrons"}, "method": {"name": "Boltzmann equation at a constant relaxation time, on HSE06's bands with spin–orbit coupling, as our own script fitted them to its levels and r²SCAN's", "program": "The DFT code and BoltzTraP2 26.3.1", "known_error": "In our tests on five undoped semimetals at 300 K, it had the wrong sign in two, and missed the measured coefficients by 8 to 79 μV/K, while it gave another, Fe₂VAl, a false gap of about 1 eV. In later tests with the DFT code on ScAs and WSi₂, whose bands overlap by over 1 eV, it had the right signs, and missed their small coefficients by up to 7 μV/K. Our only test on a doped crystal whose bands overlap by over 0.1 eV in r²SCAN was Cu₃SbSe₄, which is really a semiconductor, and there it missed measured coefficients by up to 370 μV/K. Our checks add no k-points between the lines that a note describes, so a value can occasionally be off by several times what they show, above all where many bands cross near an edge, as in a supercell."}, "notes": ["Each mass is that of one parabolic band with as many electrons and the same conductivity or Seebeck coefficient. Those are of the electrons alone, and count the undoped crystal's own among them. The Seebeck mass is null where no such band was found.", "The values without an axis are for grains of all orientations side by side.", "While one sign of carrier conducts, the coefficient depends on how the relaxation time changes with energy, and not on its length. The second set of values has scattering in proportion to the density of states, which in doped crystals missed measurements by more, nearly always falling short, and sometimes had the wrong sign. Among undoped semimetals it had the measured sign in CoSi, NbP, NbAs, TaAs and ScAs, but on r²SCAN's bands not in Fe₂VAl.", "Doping only moves the Fermi level in the static crystal's bands, which is crude at 10²¹ per cm³. Phonon drag and polarons are left out, and whether the crystal can be so doped or so heated isn't calculated."], "caution": "Some of these results are doubtful; see the notes after them.", "values": {"net_doping_per_cm3": [1e+18, 1e+19, 1e+20, 1e+21], "seebeck_coefficient_microvolt_per_K": {"300 K": [1, 1, 1, 3], "600 K": [2, 2, 2, 6], "900 K": [3, 4, 4, 9]}, "seebeck_coefficient_with_scattering_by_density_of_states_microvolt_per_K": {"300 K": [16, 17, 19, 11], "600 K": [22, 22, 23, 22], "900 K": [21, 21, 23, 27]}, "seebeck_coefficient_by_axis_microvolt_per_K": {"a": {"300 K": [4, 5, 5, 11], "600 K": [9, 9, 10, 18], "900 K": [13, 13, 14, 24]}, "b": {"300 K": [-2, -2, -2, -2], "600 K": [-4, -4, -4, -2], "900 K": [-5, -5, -5, -1]}, "c": {"300 K": [-11, -12, -15, -27], "600 K": [-26, -26, -28, -37], "900 K": [-31, -31, -33, -39]}}, "conductivity_over_relaxation_time_1e18_per_ohm_m_s": {"300 K": [190, 190, 190, 190], "600 K": [190, 190, 190, 190], "900 K": [190, 190, 190, 180]}, "conductivity_over_relaxation_time_by_axis_1e18_per_ohm_m_s": {"a": {"300 K": [300, 300, 300, 270], "600 K": [300, 300, 290, 260], "900 K": [290, 290, 290, 260]}, "b": {"300 K": [260, 260, 260, 270], "600 K": [260, 260, 260, 270], "900 K": [260, 260, 260, 270]}, "c": {"300 K": [18, 18, 18, 26], "600 K": [19, 19, 20, 26], "900 K": [21, 21, 21, 26]}}, "undoped_seebeck_coefficient_microvolt_per_K": {"300 K": 1, "600 K": 2, "900 K": 3}, "undoped_seebeck_coefficient_with_scattering_by_density_of_states_microvolt_per_K": {"300 K": 16, "600 K": 22, "900 K": 21}, "undoped_seebeck_coefficient_by_axis_microvolt_per_K": {"a": {"300 K": 4, "600 K": 9, "900 K": 13}, "b": {"300 K": -2, "600 K": -4, "900 K": -5}, "c": {"300 K": -11, "600 K": -25, "900 K": -31}}, "undoped_conductivity_over_relaxation_time_1e18_per_ohm_m_s": {"300 K": 190, "600 K": 190, "900 K": 190}, "undoped_conductivity_over_relaxation_time_by_axis_1e18_per_ohm_m_s": {"a": {"300 K": 300, "600 K": 300, "900 K": 290}, "b": {"300 K": 260, "600 K": 260, "900 K": 260}, "c": {"300 K": 18, "600 K": 19, "900 K": 21}}, "undoped_carriers_of_each_sign_per_cm3": {"300 K": 2.1e+21, "600 K": 2.1e+21, "900 K": 2.2e+21}, "fermi_level_above_the_conduction_band_bottom_eV": {"300 K": [1.06, 1.06, 1.07, 1.18], "600 K": [1.05, 1.06, 1.07, 1.18], "900 K": [1.05, 1.05, 1.06, 1.17]}, "conductivity_mass_in_electron_masses": {"300 K": [0.72, 0.72, 0.73, 0.92], "600 K": [0.73, 0.73, 0.75, 0.93], "900 K": [0.75, 0.75, 0.77, 0.94]}, "seebeck_mass_in_electron_masses": {"300 K": [null, null, null, null], "600 K": [0.15, 0.15, 0.15, null], "900 K": [0.17, 0.17, 0.16, null]}, "overlap_of_these_bands_eV": 1.96}, "structure": {"cell": {"a": 7.424, "b": 4.649, "c": 11.908}, "sites": [["Li", "4c", 0.1153, 0.25, 0.0636], ["Ba", "4c", 0.134, 0.25, 0.36], ["Ge", "4c", 0.0348, 0.25, 0.8393], ["Ge", "4c", 0.2021, 0.25, 0.6537]], "relaxed_in": "r²SCAN", "starting_structure": "a calculated one from the Materials Project"}, "ground_state": {"method": "r²SCAN", "program": "dft", "energy_above_hull_meV_per_atom": 0, "magnetic_order": "none"}, "notes_on_the_results": {"notes": ["The bands are r²SCAN's, corrected by a fit to HSE06's own levels at 38 k-points. Near the edges the fit misses a point that is left out of it by about 3 meV, on average.", "The bands have an overlap of 1.96 eV. A narrow gap or an overlap can change much with the method, and these results with it.", "Within 0.3 eV of their bottom, the conduction bands have minima at the zone-boundary point k = (0.5, 0.5, 0) (one valley, shared by 2 bands). Here k is in the reciprocal axes of the conventional cell. Valleys with a barrier of under 15 meV between them count as one. Where two bands cross, the interpolation can make the crossing look like a valley.", "The sums count the calculated bands' states within 1.2 eV of the band edges, with BoltzTraP2's limit on the Fermi function's argument (fd._FD_XMAX) set to 60. For the second set, our script finds the mean squared velocity at each energy in bins of 0.005 meV, on up to eight randomly shifted k-meshes.", "BoltzTraP2 interpolated the bands from 1,889 k-points that symmetry leaves distinct, and misses further points in and around the overlap by about 3 meV. The crystal's lattice planes lie up to 11.9 Å apart, so each k-point near a band edge was put on a line of 16 across the zone, at right angles to those planes. As a check, the sums were repeated with lines of half as many, and with a Fourier series that is smoother from one line to the next, and on a coarser mesh of the interpolated bands, each time with other random shifts. That changes the given tables of Seebeck coefficients and conductivities by 4% or less, with a coefficient's size taken as at least 86 μV/K and at most 500. Any that it changes by over 5%, or doesn't give, is null, as is an axis's coefficient wherever its conductivity is. So is any mass or power factor that rests on one, or itself changes by over 10%, or whose best doping isn't settled.", "If the real crystal has a gap, even HSE06 may leave it too narrow or closed, since the structure was relaxed without one, which can move the bonds that set it.", "The undoped crystal's own electrons and holes change the coefficient by 10 μV/K or more up to 10²¹ per cm³ at 300 K, up to 10²¹ at 600 K and up to 10²¹ at 900 K, and the second set's often at heavier doping and lower temperature too. Those values, of which some even have their sign reversed, hang on the overlap, and on giving electrons and holes the same relaxation time.", "The undoped values hang on the overlap, and the coefficient above all on the assumption that electrons and holes have the same relaxation time.", "No doping that was calculated gives the coefficient the carriers' own sign, so they have no power factor."]}, "run_times": {"this_property": ["r²SCAN+SOC single point with band energies, 13 runs (16 atoms, 120 k-points): from 13 s (bands at 4 k-points) to 1.7 min (bands at 85 k-points) on 16 vCPUs, summing to 11 min.", "Gaussian-process model of a hybrid's correction to the bands, 3 runs: 1 s each on 4 vCPUs (AMD EPYC), summing to 3 s.", "HSE06+SOC single point with band energies, 4 runs (16 atoms, 18 k-points, light settings): from 2.6 min (bands at 6 k-points) to 6.1 min (bands at 9 k-points) on 32 vCPUs (Intel Xeon), summing to 14 min.", "r²SCAN+SOC single point with band energies, 14 runs (16 atoms, 120 k-points): from 79 s (bands at 88 k-points) to 5.5 min (bands at 87 k-points) on 16 vCPUs (Intel Xeon), summing to 38 min.", "BoltzTraP2, band interpolation and Boltzmann transport, 4 runs (16 atoms, 21 bands): from 51 s to 1.8 min (both of those: 1,889 irreducible k-points) on 4 vCPUs (AMD EPYC), summing to 4.8 min.", "BoltzTraP2, band interpolation and search for valleys (16 atoms, 21 bands, 671 irreducible k-points): 15 s on 4 vCPUs (AMD EPYC).", "Together these used 21 vCPU-hours."]}}